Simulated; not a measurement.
{"formula": "BaPtAg", "space_group": "P-6m2", "property": "orbital make-up of the electronic states", "method": {"name": "r²SCAN, with Löwdin's projections of the states", "program": "our DFT code", "known_error": "In our tests on 61 crystals, our DFT code and VASP agreed within 0.05 eV on a centre and 1 point on a share nine times in ten, but another choice of orbitals often changes a share by 10 to 60% of itself, and typically moves a centre by 0.1 eV, or by 0.3 for an early metal's d and 0.7 for a metal's p."}, "notes": ["Our DFT code projects the states on free atoms' orbitals, made orthogonal by Löwdin's method, and our own script averages over energy, so counts and shares are approximate.", "A shell's centre is the mean energy of the middle 80% of its filled states, over all its element's atoms, and its marks are the means around their 10% and 90% points. Its count includes its share of the bonds, so a formally empty shell has one too.", "Energies are from the Fermi level, and states are counted down to −12 eV, or −17 for Ba 5p. A shell may have gaps between its marks, so its centre is a mean and needn't be a level. Weight in a distant band can pull a mark far out, and the centre too.", "Densities of states are of both spins, and are converged to about 5%, except beside narrow peaks and in dips. Those at the Fermi level are averaged over about 0.1 eV, so beside a steep edge they take in its tail.", "The rest of the states lies in shells that aren't named, such as most elements' outer s, or in no orbital, as between the atoms. Most metals' empty p shells aren't projected on, so their neighbours' counts and shares take in part of that weight.", "The empty d shell of Ba is projected on for the shares, and not for the counts.", "The d shell of Ba is wide enough to take in part of the neighbours' states, so its weight at the Fermi level can be too high.", "These states are calculated without spin–orbit coupling, which would split Ba 5p and Pt 5d."], "values": {"filled_shells": {"Ba 5p": {"electrons_per_atom": 6.0, "centre_eV": -13.44, "lower_mark_eV": -13.6, "upper_mark_eV": -13.3}, "Pt 5d": {"electrons_per_atom": 9.5, "centre_eV": -2.07, "lower_mark_eV": -3.8, "upper_mark_eV": -1.4}, "Ag 4d": {"electrons_per_atom": 9.9, "centre_eV": -4.77, "lower_mark_eV": -5.3, "upper_mark_eV": -3.3}}, "states_at_the_fermi_level_per_eV_per_atom": 0.32, "mean_states_per_eV_per_atom_in_ranges_from_the_fermi_level": {"−1.5 to 0 eV": 0.42, "−0.3 to 0 eV": 0.36, "0 to 0.3 eV": 0.32, "0 to 1.5 eV": 0.41}, "shares_at_the_fermi_level_percent": {"Ba 5d": 30, "Pt 5d": 25, "Ag 4d": 7, "the rest": 39}, "states_at_the_fermi_level_per_eV_per_atom_of_its_element": {"Ba 5d": 0.29, "Pt 5d": 0.24, "Ag 4d": 0.069}}, "structure": {"cell": {"a": 4.651, "c": 4.373}, "sites": [["Ba", "1a", 0, 0, 0], ["Pt", "1d", "1/3", "2/3", 0.5], ["Ag", "1f", "2/3", "1/3", 0.5]], "relaxed_in": "r²SCAN", "starting_structure": "a calculated one from the Alexandria database"}, "ground_state": {"method": "r²SCAN", "program": "our DFT code", "energy_above_hull_meV_per_atom": 92, "magnetic_order": "none"}, "notes_on_the_results": {"notes": ["Within 1.5 eV of the Fermi level the density of states, per eV and atom and averaged over about 0.1 eV, is highest (1.31) at the lower end of that range. Within 1.5 eV of the Fermi level it is lowest (0.061) at −0.85 eV."]}, "run_times": {"this_property": ["Our DFT code, r²SCAN single point with density of states, 2 runs (3 atoms, 648 k-points, 3,840-point k-mesh for the density of states): 15 s each on 4 vCPUs (AMD EPYC).", "Of these, the runs added for the analysis of the shells (methods run: r²SCAN) used 60 vCPU-seconds.", "Of these, the runs added for the analysis of the Fermi level (methods run: r²SCAN) used 60 vCPU-seconds.", "A calculation may also rest on runs that weren't added for it."]}}